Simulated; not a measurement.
{"formula": "HfPt9Zn2", "space_group": "P4/mmm", "property": "relaxed structure and formation energy", "method": {"name": "r²SCAN", "program": "our DFT code", "known_error": "On alloys and other crystals with few anions or none in our tests, it missed measured formation enthalpies by 0.05 eV per atom and volumes by 1.5% on average. Its competing phases and elements may have used any of our builds. Put on one zero, their energies agreed within 0.13 meV per atom in nine of ten, but about one magnetic run in fifty ended in another state."}, "notes": ["A learned potential took the relaxation's first steps, and DFT finished it. No distortion of lower symmetry was looked for, except any that an order of spins or orbitals brings, so the crystal may be unstable against one.", "The values with spin–orbit coupling rest on a further run, with no atom moved. All the others leave it out. In our tests on six compounds, our DFT code and VASP differed by 0.01 eV per atom on average in the coupling's effect on the formation energy.", "The hull is built from a list of measured and predicted phases of these elements, in the same method. Most of those were relaxed by a learned potential and then loosely by DFT, which in a few left the potential's cell as it was.", "In our tests the cohesive energies of 22 transition metals missed by 0.4 eV per atom on average, and a compound carries its elements' errors in proportion.", "The states at the Fermi level are averaged over about 0.1 eV.", "A label such as Pt1 counts that element's sites, in the structure's order.", "The formation energy is relative to hcp Hf, fcc Pt and hcp Zn.", "Our list of phases has no other structure of this formula, so none was compared."], "values": {"formation_energy_eV_per_atom": -0.647, "energy_above_hull_meV_per_atom": 7, "cohesive_energy_eV_per_atom": 5.68, "band_gap_eV": 0.0, "states_at_fermi_level_per_eV_per_atom": 0.7, "unenhanced_sommerfeld_coefficient_mJ_per_K2_per_mol_of_atoms": 1.65, "density_g_per_cm3": 18.8, "volume_Å3_per_atom": 15.2, "magnetic_order": "none", "formation_energy_with_spin_orbit_eV_per_atom": -0.62, "band_gap_with_spin_orbit_eV": 0.0, "states_at_fermi_level_with_spin_orbit_per_eV_per_atom": 0.74, "dimensions_of_bonding": 3, "is_polar": false, "nearest_neighbours_Å": {"Pt–Zn": 2.72, "Pt–Pt": 2.76, "Hf–Pt": 2.79}, "neighbours": {"Hf": "12 Pt (4 at 2.79 and 8 at 2.81 Å) [cuboctahedron]", "Pt1": "4 Hf at 2.79 Å and 8 Pt at 2.81 Å [cuboctahedron]", "Pt2": "4 Zn at 2.72 Å and 8 Pt (4 at 2.76 and 4 at 2.79 Å) [cuboctahedron]", "Pt3": "8 Pt at 2.76 Å and 4 Zn at 2.79 Å [cuboctahedron]", "Pt4": "8 Pt (2 at 2.76, 4 at 2.79 and 2 at 2.81 Å), 2 Zn at 2.80 Å and 2 Hf at 2.81 Å [cuboctahedron]", "Zn": "12 Pt (4 at 2.72, 4 at 2.79 and 4 at 2.80 Å) [cuboctahedron]"}, "shortest_distances_of_other_pairs_Å": {"Zn–Zn": 3.74, "Hf–Hf": 3.94, "Hf–Zn": 3.99}, "lowest_mixture_of_other_formulas": [{"formula": "HfPt6Zn", "space_group": "P4/mmm", "share_of_atoms": 0.667, "formation_energy_eV_per_atom": -0.798, "structure_is_from": "Alexandria"}, {"formula": "Pt3Zn", "space_group": "Pm-3m", "share_of_atoms": 0.333, "formation_energy_eV_per_atom": -0.364, "structure_is_from": "the Materials Project"}], "energy_above_that_mixture_meV_per_atom": 7}, "structure": {"cell": {"a": 3.945, "c": 11.724}, "sites": [["Hf", "1a", 0, 0, 0], ["Pt", "1c", 0.5, 0.5, 0], ["Pt", "2e", 0, 0.5, 0.5], ["Pt", "2h", 0.5, 0.5, 0.3357], ["Pt", "4i", 0, 0.5, 0.1711], ["Zn", "2g", 0, 0, 0.3405]], "relaxed_in": "r²SCAN", "before_relaxation": {"source": "a calculated one from the Alexandria database", "space_group": "P4/mmm", "cell": {"a": 3.976, "c": 11.834}, "sites": [["Hf", "1a", 0, 0, 0], ["Pt", "1c", 0.5, 0.5, 0], ["Pt", "2e", 0, 0.5, 0.5], ["Pt", "2h", 0.5, 0.5, 0.3348], ["Pt", "4i", 0, 0.5, 0.1701], ["Zn", "2g", 0, 0, 0.3398]]}}, "notes_on_the_results": {"notes": ["The relaxed crystal is itself among the listed phases, one from Alexandria.", "No lower state came from starting with parallel or opposed spins."]}, "run_times": {"relaxation_and_ground_state": ["The learned potential PET-MAD, first guess at the structure, which DFT may not use (12 atoms): 14 s on 4 vCPUs (AMD EPYC).", "Our DFT code, r²SCAN single point, 10 runs (12 atoms): from 15 s (50 k-points, spin-polarised) to 38 s (243 k-points, spin-polarised, light settings) on 4 vCPUs (AMD EPYC), summing to 4.0 min.", "Our DFT code, r²SCAN single point, 2 runs (12 atoms, 243 k-points, spin-polarised, light settings): 18 to 19 s each on 16 vCPUs (AMD EPYC).", "Our DFT code, r²SCAN relaxation (12 atoms, 196 k-points, 4 steps): 7 s on 16 vCPUs (AMD EPYC).", "Our DFT code, r²SCAN single point with band energies (12 atoms, 256 k-points, bands at 126 k-points): 12 s on 16 vCPUs (AMD EPYC).", "Our DFT code, r²SCAN single point with density of states (12 atoms, 128 k-points, 1,024-point k-mesh for the density of states): 10 s on 16 vCPUs (AMD EPYC).", "Our DFT code, r²SCAN+SOC single point with density of states (12 atoms, 128 k-points, 1,024-point k-mesh for the density of states): 32 s on 16 vCPUs (AMD EPYC).", "Together these used 43 vCPU-minutes."]}}